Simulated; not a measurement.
{"formula": "YTiSi2O7", "space_group": "C2", "property": "phonon spectrum", "method": {"name": "harmonic phonons by finite displacements in r²SCAN+U", "program": "The DFT code for the forces and phonopy 4.13 for the dynamical matrices, with our own scripts for the force constants, their interpolation and the sums", "known_error": "In our tests of r²SCAN on magnetic insulators, mostly with a U, the highest optical frequency at Γ, without any longitudinal shift, was typically 1% from the measured one and at worst 35% (17 crystals), and the entropy, which lacks the spins' part, up to 22% too low (4). Those tests had phonopy's usual interpolation, and not this one, which hasn't been tested against measurement. It's least sure for the softest sound waves, which it can make too stiff or too soft, and so for the displacements, above all in layers, chains or molecules."}, "notes": ["The force constants are from frozen waves at 6 distinct wavevectors, on a superlattice that is at least 9 Å across.", "The LO–TO splitting is from Born charges and ε∞ found by perturbation theory with PBEsol+U, on the crystal as relaxed in PBEsol+U, with a U of 4 eV on Ti, so the longitudinal modes and the highest frequency are less sure than the rest.", "The optical frequencies at Γ are without the shift of the longitudinal modes.", "On a superlattice under 10 Å across the displacements may be off by 5% or more, since it has few of the long waves on which they rest.", "The sums over the modes are given whether or not the crystal survives to each temperature, and leave out anharmonicity, thermal expansion and the spins' part.", "An instability between the calculated wavevectors could be missed, as could a weak one to a uniform strain.", "The Debye temperature is that of a Debye spectrum with the same mean frequency, and can lie far from the usual one, which rests on the sound waves.", "Wavevectors q are in the reciprocal axes of the conventional cell. After ≡ comes the shortest equivalent one.", "The remaining notes are on the crystal's structure and ground state.", "r²SCAN+U can choose the wrong magnetic order, or give one to a crystal that really has none.", "A U can give moments to a compound with one d electron that really has none, as it does the metal SrVO₃, and VO₂, whose ions really pair."], "caution": "The crystal's structure or ground state is in some doubt; see the notes after the results.", "structure": {"cell": {"a": 6.653, "b": 8.604, "c": 4.641, "beta": 100.57}, "sites": [["Y", "2a", 0, 0, 0], ["Ti", "2a", 0, 0.614, 0], ["Si", "4c", 0.2206, 0.293, 0.4142], ["O", "2b", 0, 0.2433, 0.5], ["O", "4c", 0.1187, 0.8003, 0.2797], ["O", "4c", 0.2104, 0.453, 0.228], ["O", "4c", 0.2354, 0.6463, 0.791]], "relaxed_in": "r²SCAN+U (U = 1.4 eV on Ti)", "starting_structure": "a calculated one from the Alexandria database"}, "values": {"has_imaginary_modes": false, "highest_frequency_cm-1": 1100, "optical_frequencies_at_gamma_cm-1": [125, 173, 175, 194, 201, 217, 252, 277, 289, 320, 339, 379, 383, 384, 396, 441, 477, 478, 504, 518, 565, 576, 665, 840, 875, 920, 931, 938, 960, 1043], "highest_longitudinal_frequency_at_gamma_cm-1": 1100, "frequencies_at_zone_boundary_cm-1": {"q = (1/2, 1/2, 0)": [72, 115, 134, 159, 169, 185, 200, 219, 227, 251, 270, 284, 298, 351, 362, 373, 408, 423, 454, 458, 486, 496, 541, 582, 598, 666, 854, 894, 913, 947, 966, 986, 1079], "q = (1, 0, 0) ≡ (0, 1, 0)": [84, 138, 161, 165, 179, 187, 204, 211, 242, 256, 264, 314, 323, 346, 362, 377, 385, 433, 450, 469, 469, 488, 522, 541, 580, 695, 850, 881, 915, 939, 975, 1023, 1052], "q = (1, 0, 1/2) ≡ (0, 1, 1/2)": [87, 113, 129, 154, 157, 179, 188, 210, 236, 238, 273, 312, 312, 337, 340, 346, 377, 402, 427, 476, 502, 526, 537, 572, 574, 681, 845, 875, 936, 948, 967, 978, 1050], "q = (1/2, 1/2, 1/2)": [88, 116, 139, 149, 159, 194, 200, 225, 232, 272, 280, 283, 303, 311, 348, 364, 381, 417, 448, 480, 498, 528, 536, 561, 585, 657, 842, 880, 920, 940, 961, 1016, 1059], "q = (0, 0, 1/2)": [99, 125, 140, 160, 170, 191, 209, 245, 250, 256, 274, 298, 306, 336, 341, 357, 385, 437, 438, 472, 487, 507, 522, 548, 590, 669, 870, 896, 896, 926, 948, 1031, 1089]}, "dispersion_cm-1": {"(ζ, 0, 0)": {"ζ = 0": [0, 0, 0, 126, 174, 175, 194, 207, 228, 252, 278, 289, 334, 339, 382, 384, 394, 401, 441, 478, 497, 518, 520, 576, 654, 665, 852, 875, 921, 938, 960, 971, 1093], "ζ = 1/2*": [91, 111, 146, 150, 164, 195, 200, 216, 228, 238, 257, 276, 310, 355, 371, 378, 407, 423, 448, 473, 486, 505, 517, 582, 596, 679, 865, 872, 913, 954, 961, 984, 1082], "ζ = 1": [84, 138, 161, 165, 179, 187, 204, 211, 242, 256, 264, 314, 323, 346, 362, 377, 385, 433, 450, 469, 469, 488, 522, 541, 580, 695, 850, 881, 915, 939, 975, 1023, 1052]}, "(0, ζ, 0)": {"ζ = 0": [0, 0, 0, 125, 173, 189, 195, 201, 217, 253, 277, 292, 320, 374, 379, 383, 396, 406, 454, 477, 479, 504, 537, 565, 590, 666, 840, 920, 926, 931, 960, 1019, 1043], "ζ = 1/2*": [61, 88, 124, 144, 177, 185, 203, 217, 224, 264, 269, 285, 314, 366, 371, 386, 393, 412, 451, 473, 475, 498, 534, 552, 582, 682, 846, 900, 921, 936, 967, 1021, 1048], "ζ = 1": [84, 138, 161, 165, 179, 187, 204, 211, 242, 256, 264, 314, 323, 346, 362, 377, 385, 433, 450, 469, 469, 488, 522, 541, 580, 695, 850, 881, 915, 939, 975, 1023, 1052]}, "(0, 0, ζ)": {"ζ = 0": [0, 0, 0, 131, 173, 175, 194, 204, 217, 252, 289, 317, 339, 363, 379, 384, 393, 412, 441, 477, 478, 504, 518, 565, 576, 665, 854, 875, 923, 938, 960, 1027, 1081], "ζ = 1/4*": [69, 88, 118, 146, 160, 181, 200, 207, 233, 263, 280, 306, 336, 353, 358, 373, 393, 407, 444, 475, 483, 513, 532, 535, 589, 667, 863, 878, 917, 930, 953, 1030, 1084], "ζ = 1/2": [99, 125, 140, 160, 170, 191, 209, 245, 250, 256, 274, 298, 306, 336, 341, 357, 385, 437, 438, 472, 487, 507, 522, 548, 590, 669, 870, 896, 896, 926, 948, 1031, 1089]}}, "density_of_states": {"bin_width_cm-1": 100, "percent_of_modes": [4, 16, 16, 15, 13, 12, 3, 0, 6, 10, 5]}, "mean_frequency_cm-1": 466, "mean_frequency_by_element_cm-1": {"Y": 186, "Ti": 283, "Si": 587, "O": 498}, "debye_temperature_of_the_mean_frequency_K": 895, "widest_gap_cm-1": 145, "branch_groups": [{"branches": 26, "range_cm-1": [0, 695], "kinetic_energy_percent": {"O": 62, "Si": 15, "Ti": 11, "Y": 12}}, {"branches": 7, "range_cm-1": [840, 1100], "kinetic_energy_percent": {"O": 70, "Si": 29}}], "zero_point_energy_meV_per_atom": 86.7, "vibrational_free_energy_meV_per_atom": {"50 K": 87, "100 K": 86, "200 K": 79, "298 K": 66, "600 K": -5, "1000 K": -151}, "vibrational_entropy_J_per_K_mol_atoms": {"50 K": 0.7, "100 K": 3.2, "200 K": 9.5, "298 K": 15.4, "600 K": 29.1, "1000 K": 40.8}, "isochoric_heat_capacity_J_per_K_mol_atoms": {"50 K": 1.8, "100 K": 5.9, "200 K": 12.6, "298 K": 16.7, "600 K": 21.9, "1000 K": 23.7}, "isochoric_specific_heat_at_298_K_J_per_g_K": 0.602, "mean_on_site_force_constant_N_per_m": {"Y": 247, "Ti": 270, "Si": 717, "O": 310}, "rms_displacement_along_one_axis_at_298_K_Å": {"Y": 0.071, "Ti": 0.065, "Si": 0.061, "O": 0.083}, "rms_displacement_along_one_axis_at_0_K_Å": {"Y": 0.036, "Ti": 0.039, "Si": 0.04, "O": 0.056}, "rms_displacement_by_axis_at_298_K_Å": {"Y": {"a": 0.064, "b": 0.066, "c": 0.085}, "Ti": {"a": 0.059, "b": 0.065, "c": 0.07}, "Si": {"a": 0.059, "b": 0.064, "c": 0.06}, "O": {"a": 0.078, "b": 0.083, "c": 0.086}}}, "ground_state": {"method": "r²SCAN+U", "program": "dft", "energy_above_hull_meV_per_atom": 0, "magnetic_order": "ferromagnetic", "kind_of_order_is_decided_in_this_method": false}, "notes_on_the_results": {"notes": ["For the interpolation, each force constant, apart from the dipoles' part, which is summed by Ewald's method, is shared among its pair's periodic images, with weights that fall as the seventh power of their distance, and the shares are then adjusted to meet Born and Huang's conditions of rotational invariance and zero stress. That leaves the modes at the superlattice's own wavevectors as they were calculated.", "The zone's boundary is listed only where a wave doubles the cell. The softest mode there has 54% of its kinetic energy on Y, 26% on O and 11% on Si. Y moves furthest.", "The forces are those of its calculated ferromagnetic order at 0 K.", "The dispersion's lines are in the reciprocal axes of the conventional cell, and run from Γ up to the wave that doubles the primitive cell. A point with * is interpolated, which is least sure for the lowest branches, and can make a real mode imaginary, or an imaginary one real. At ζ = 0 the longitudinal modes have their shift for that direction. On a superlattice under 10 Å across, a low mode with * can be off by half or more, as one was in our test of HfVGe.", "The remaining notes are on the crystal's structure and ground state.", "The magnetic order is undecided, since the lowest states are too close to rank with confidence.", "The gap depends on the order: in r²SCAN+U and on the same k-points, another state, with opposed spins and no net moment, has a gap that is 0.08 eV wider."]}, "run_times": {"this_property": ["r²SCAN+U single point (11 atoms, 192 k-points, spin-polarised): 51 s on 4 vCPUs (Intel Xeon).", "r²SCAN+U single point, 154 runs (spin-polarised): from 10 s (11 atoms, 192 k-points) to 82 s (22 atoms, 96 k-points) on 16 vCPUs, summing to 1.8 h.", "PBEsol+U single point, 5 runs (11 atoms, spin-polarised): from 14 s (48 k-points, light settings) to 46 s (324 k-points) on 4 vCPUs (Intel Xeon), summing to 1.8 min.", "PBEsol+U search for the lowest filling of the orbitals, 2 runs (11 atoms, 24 k-points, spin-polarised, light settings): 10 to 39 s each on 4 vCPUs (Intel Xeon).", "PBEsol+U relaxation (11 atoms, 75 k-points, spin-polarised, 6 steps): 31 s on 4 vCPUs (Intel Xeon).", "PBEsol+U single point with band energies, 2 runs (11 atoms, 324 k-points, spin-polarised): 16 s (bands at 44 k-points) and 30 s (bands at 146 k-points) on 16 vCPUs (Intel Xeon).", "PBEsol+U DFPT permittivity and Born charges with their ground state (11 atoms, 75 k-points, further k-points of its own for the field's response, spin-polarised): 36 s on 16 vCPUs (Intel Xeon).", "phonopy, phonon spectrum and thermal properties from given force constants (11 atoms): 4 s on 4 vCPUs (AMD EPYC).", "phonopy, phonon spectrum and thermal properties from given force constants (11 atoms): 22 s on 1 vCPU (Intel Xeon).", "phonopy, phonon density of states from given force constants (11 atoms): 9 s on 1 vCPU (Intel Xeon).", "phonopy, phonon dispersion from given force constants (11 atoms): 1 s on 1 vCPU (Intel Xeon).", "Together these used 30 vCPU-hours."]}}